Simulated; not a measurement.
{"property": "capture of carriers at a defect's level", "host": "4H-SiC", "formula": "SiC", "space_group": "P6_3mc", "defect": "B on a site of C next to Sc on a site of Si", "symbol": "B_C–Sc_Si", "level": "(-1/-2)", "lies_on": "the quasi-cubic site of C and the quasi-cubic site of Si", "series": ["Capture at the levels of B_C–Sc_Si in 4H-SiC", "Capture at the (-1/-2) level of B_C in 4H-SiC, alone and with a neighbouring defect", "Capture at the (-1/-2) level of Sc_Si in 4H-SiC, alone and with a neighbouring defect"], "method": "Every value is calculated by DFT, and not measured, in our plane-wave PAW DFT code. Each is under its method's name: the screened hybrid HSE06; DD-r²SCAN, which is r²SCAN with a share of 1/ε∞ = 0.151 of unscreened exact exchange; the middle-range hybrid HISS; or plain r²SCAN, whose gap is too narrow. The cell has 160 sites, on r²SCAN's lattice, with a shifted 2×2×2 k-mesh and smooth cutoffs centred on 390 eV (HSE06, DD-r²SCAN, HISS and r²SCAN). Each charge's start came from a search of many sites, shapes and spins in r²SCAN and HSE06, on an earlier build. HSE06 relaxed those starts. To find two states that a downhill path joins, one charge's structure is then given the other charge and relaxed. Each method relaxed both states at those spins, and followed each along the line through the minima, with closed shells kept unpolarised. Lower electronic states were searched for at both minima's structures, and not at the other points. The points take a looser SCF tolerance than the default, which moved a test's energy by under 0.2 meV. Where the carrier leaves its orbital on the defect, the difference of the two curves is extended as a straight line. Levels have Kumagai and Oba's correction (Phys. Rev. B 89, 195205), and count from that method's own band edges. The ions beyond the cell are added, as a second vibration that a point charge displaces, to the relaxation energies, Huang–Rhys factors, light, barriers and cross-sections. Cross-sections follow Alkauskas, Yan and Van de Walle (Phys. Rev. B 90, 075202), on each method's anharmonic curves. All take HSE06's electron–phonon coupling with the bands within 26 meV of the edge, uncorrected for the cell's charge, and a point charge's Sommerfeld factor at HSE06's harmonic mean mass. That analysis is by our own code. There is no spin–orbit coupling, dispersion term, vibrational entropy or narrowing of the gap by vibrations.", "lab_check": {"result": "This kind missed most of the marks that were set before it was compared with measurements. Only its levels passed. The figures are HSE06's, mostly for Si, Ge and GaN, and no gate oxide or silicon nitride was checked.", "levels": "Passed in HSE06 and DD-r²SCAN, and missed in the other two. 55 of 57 were found, and missed by 0.13 eV on average (10% of the gap), and by up to 0.67. DD-r²SCAN's missed by 0.13, HISS's by 0.18 and r²SCAN's by 0.28. Differences within a host missed by 0.14 eV, which is 90% of their mean size, though those over 0.2 eV had the right sign in 93% of pairs. The only three in oxides (Ga₂O₃ and ZnO) were all about 0.4 eV too shallow (34 to 71% of their depth). HSE06's gaps of GaN and AlN are 8% too narrow, and the other hybrids' 5 to 16% too wide. Oxides' gaps may be further off.", "relaxation_energies": "Missed. 20 were too large by 0.17 eV on average (53% of the measured mean), as an offset and not a factor, and the other hybrids' were larger still. In GaN about 0.07 eV of that comes from how the measured ones are defined. Changes within a host were good to 28%, and those over 0.1 eV had the right sign in 96% of pairs. Ten phonon energies were 37% too low, largely as they leave out the ions beyond the cell.", "light": "Missed. All 16 energies were too low, by 0.45 eV on average (17%; DD-r²SCAN's missed by 12% and HISS's by 11%) and by up to 1.3 in ZnO, though changes over 0.2 eV within a host all had the right sign. Ten widths in GaN were within 11% on average, but their order was unreliable.", "cross_sections": "Missed badly. 30 of 44 got a value. The 16 that release under three times their relaxation energy were off by a median factor of 10, and by up to 10⁵. The other 14 were off by a median factor of about 6,000, and by up to 10¹⁰ or more, nearly all too low, as were all 7 at attractive centres.", "barriers": "Missed. The cross-sections' own had a value for only 11, which missed by 0.02 eV on average, or as much as their size. Of the 16 classical barriers on the curves, 8 were under 0.1 eV, and the rest were 0.12 to 2.3 eV. So a high barrier or a small cross-section here doesn't show that the real capture is slow."}, "known_error": "A random sample, of 69 levels of 25 defects, was repeated in HSE06 in a cell about twice as large, at one k-point. In gaps over 2 eV the levels moved by 0.3% of the gap on average, the relaxation energies by 1.5% of their mean and the barriers by 5% of theirs. In narrower gaps those were 1.3%, 7% and 27%, the last mostly in a few cases. Cross-sections typically moved under twofold, but at worst by over 10⁵ (in Ge). By the later, fuller set of those repeats, about one in nine distances between the minima, and one in seven Huang–Rhys factors, moved by 10% or more. Searching 26 crossings in all coordinates changed their barriers by about 20% of their mean, and lowered 5 by over 0.1 eV. In a small cell, VASP's HSE06 repeated 172 sums of the two relaxation energies to 0.3% of their mean in the wider gaps, and to 0.5% in the narrower. In one more it ended in another electronic state, and was 55% higher. A barrier that rests on an extended curve is rough. Searching 61 defects again, with three times the random moves, found a lower state at 7 of their 183 stable charges (4%).", "definitions": "Q is the mass-weighted distance along the straight line from the higher charge's minimum (x = 0) to the lower's (x = 1). A charge's relaxation energy is its energy at the other's structure above its own minimum. Its phonon energy is from the cell's curvature along Q about that minimum, and its Huang–Rhys factor counts the phonons in its relaxation. A barrier on the curves is the least classical energy at which the two states meet, with the carrier at its band's edge. Tunnelling or a crossing off the line can make a real activation energy far lower, and a repulsive centre's field adds to it. Marcus's is (released − λ)²/4λ, for the mean relaxation energy λ, where the two are within twofold. A capture is inverted if it releases more than the final charge's relaxation energy. Light's energies are vertical ones, between the level and that band's edge. They're given where they lie in the gap and both charges keep the carrier on the defect, and don't show that it glows. A width is at half height, for a Gaussian. It takes one vibration along the line for all those in the cell, and so is narrower than they would give wherever soft and stiff ones both take part. A cross-section is for direct capture by many phonons alone, into one final structure, and is the coefficient over √(3kT/m), with the density-of-states mass. It leaves out capture through excited or hydrogen-like states, other vibrations, Auger capture and light, so a real one can be far larger. The carrier is taken to be in its band, though many oxides trap holes by themselves. A host's atom between the sites, with an empty site beside it, has sometimes just swung aside by about 1 Å, with its bonds whole. A small v is a vacancy.", "notes_with_values_in_HSE06_unless_they_name_another_method": ["Some of these results are doubtful; see the notes after them."], "band_gap_eV": {"HSE06": 3.14, "DD-r²SCAN": 3.5, "HISS": 3.68, "r²SCAN": 2.61}, "level_above_valence_band_eV": {"HSE06": 2.36, "DD-r²SCAN": 2.57, "HISS": 2.76, "r²SCAN": 2.02}, "distance_between_the_minima_u½Å": {"HSE06": 1.44, "DD-r²SCAN": 1.4, "HISS": 1.33, "r²SCAN": 1.41}, "longest_move_of_an_atom_Å": {"HSE06": 0.17, "DD-r²SCAN": 0.16, "HISS": 0.16, "r²SCAN": 0.17}, "part_of_each_relaxation_energy_from_ions_beyond_the_cell_eV": 0.09, "states": [{"charge": -1, "net_spin_μB": 1, "structure_in_HSE06": "One B lies on a 4-fold site of C, with 3 Si at 1.91 Å and 1 Sc at 2.19 Å. One Sc lies on a 4-fold site of Si, with 3 C at 2.11 Å and 1 B at 2.19 Å. Those two atoms are 2.19 Å apart.", "relaxation_energy_eV": {"HSE06": 0.43, "DD-r²SCAN": 0.44, "HISS": 0.46, "r²SCAN": 0.42}, "phonon_energy_meV": {"HSE06": 38, "DD-r²SCAN": 39, "HISS": 42, "r²SCAN": 38}, "Huang_Rhys_factor": {"HSE06": 9.8, "DD-r²SCAN": 9.7, "HISS": 9.5, "r²SCAN": 9.4}}, {"charge": -2, "net_spin_μB": 0, "structure_in_HSE06": "One B lies on a 4-fold site of C, with 3 Si at 1.87 to 1.88 Å and 1 Sc at 2.17 Å. One Sc lies on a 4-fold site of Si, with 4 C at 2.11 to 2.92 Å and 1 B at 2.17 Å. Those two atoms are 2.17 Å apart.", "relaxation_energy_eV": {"HSE06": 0.44, "DD-r²SCAN": 0.44, "HISS": 0.46, "r²SCAN": 0.41}, "phonon_energy_meV": {"HSE06": 38, "DD-r²SCAN": 39, "HISS": 42, "r²SCAN": 37}, "Huang_Rhys_factor": {"HSE06": 9.9, "DD-r²SCAN": 9.8, "HISS": 9.5, "r²SCAN": 9.4}}], "electron_capture": {"reaction": "B_C–Sc_Si(-1) + e⁻ → B_C–Sc_Si(-2)", "centre": "repulsive", "energy_released_eV": {"HSE06": 0.78, "DD-r²SCAN": 0.93, "HISS": 0.92, "r²SCAN": 0.59}, "barrier_on_the_curves_eV": {"HSE06": 0.07, "r²SCAN": 0.02}, "Marcus's_barrier_eV": {"HSE06": 0.07, "DD-r²SCAN": 0.14, "HISS": 0.12, "r²SCAN": 0.02}, "emitted_light_eV": {"HSE06": 0.34, "DD-r²SCAN": 0.49, "HISS": 0.46, "r²SCAN": 0.18}, "its_width_at_0_K_eV": {"DD-r²SCAN": 0.37}, "absorbed_light_that_frees_the_carrier_eV": {"HSE06": 1.21, "DD-r²SCAN": 1.37, "HISS": 1.38, "r²SCAN": 1.01}, "direct_multiphonon_cross_section_at_300_K_cm²": {"HSE06": 4.3e-17, "DD-r²SCAN": 1e-17, "HISS": 1.4e-17, "r²SCAN": 1.2e-16}, "its_range_among_the_hybrids_in_decades": 0.6, "in_HSE06": {"coupling_eV_per_u½Å": 0.056, "coupling_taken_at": "B_C–Sc_Si(-2)", "Sommerfeld_factor_at_300_K": 0.014, "coefficient_at_300_K_cm³_per_s": 8.5e-10, "cross_section_cm²": {"150 K": 9.3e-18, "450 K": 9.6e-17}, "its_activation_energy_near_300_K_eV": 0.05}}, "hole_capture": {"reaction": "B_C–Sc_Si(-2) + h⁺ → B_C–Sc_Si(-1)", "centre": "attractive", "energy_released_eV": {"HSE06": 2.36, "DD-r²SCAN": 2.57, "HISS": 2.76, "r²SCAN": 2.02}, "barrier_rests_on_an_extended_curve_in": "HSE06, DD-r²SCAN and r²SCAN", "barrier_on_the_curves_eV": {"HSE06": "over 2.5", "DD-r²SCAN": "over 2.5", "HISS": "over 2.5"}, "Marcus's_barrier_eV": {"HSE06": 2.14, "DD-r²SCAN": "over 2.5", "HISS": "over 2.5", "r²SCAN": 1.55}, "emitted_light_eV": {"HSE06": 1.93, "DD-r²SCAN": 2.13, "HISS": 2.3, "r²SCAN": 1.6}, "its_width_at_0_K_eV": {"HSE06": 0.36, "DD-r²SCAN": 0.36, "HISS": 0.38, "r²SCAN": 0.35}, "absorbed_light_that_frees_the_carrier_eV": {"HSE06": 2.8, "DD-r²SCAN": 3.01, "HISS": 3.22, "r²SCAN": 2.43}, "doubts_on_the_cross_section": "In HSE06 the capture releases over three times its relaxation energy, where one vibration gives far too little, and other routes usually take over. The coupling along the line is very weak, as it is where symmetry forbids it, so other vibrations, or a band just past the edge, may carry the capture. An attractive centre often captures much faster through its hydrogen-like states.", "direct_multiphonon_cross_section_at_300_K_cm²": {"HSE06": "under 1e-24", "DD-r²SCAN": "under 1e-24", "HISS": "under 1e-24", "r²SCAN": "under 1e-24"}, "in_HSE06": {"coupling_eV_per_u½Å": 0.0003, "coupling_taken_at": "B_C–Sc_Si(-1)", "Sommerfeld_factor_at_300_K": 27.0}}, "agreement_between_methods": {"the_level_lies": {"in the gap's upper half": "HSE06, DD-r²SCAN, HISS and r²SCAN"}, "the_lower_barrier_on_the_curves_is": {"the electron's": "HSE06, DD-r²SCAN, HISS and r²SCAN"}, "the_electron's_capture_is": {"inverted": "HSE06, DD-r²SCAN, HISS and r²SCAN"}, "the_hole's_capture_is": {"inverted": "HSE06, DD-r²SCAN, HISS and r²SCAN"}, "range_of_λ_among_the_hybrids_as_percent_of_its_mean": 5}, "atoms_in_HSE06": {"orbital_that_takes_the_carrier": "By Löwdin's projections at x = 0.5 and one k-point, which can make like atoms differ, it has 51% on B1 (mostly p) and 19% on Sc1 (mostly d), and 4% on the half of the atoms that is furthest from the defect.", "bonds_and_near_distances_that_change_most_Å_from_-1_to_-2": ["C4–Sc1 3.074 → 2.915", "Si1–B1 1.909 → 1.874", "Si2–B1 1.910 → 1.874", "Si3–B1 1.911 → 1.876", "Si4–C5 1.907 → 1.932", "B1–Sc1 2.192 → 2.168"], "columns": "atom | place at x = 0, in Å from the defect's middle | move to x = 1, in Å | moments at x = 0 and 1, in μB | Bader charges likewise", "nearest_atoms": ["B1 | 0.00 0.00 1.10 | 0.00 0.00 -0.17 | 0.37 0.00 | -2.42 -2.76", "Sc1 | 0.00 0.00 -1.10 | 0.00 0.00 -0.15 | 0.23 0.00 | 1.74 1.72", "Si1 | 0.00 1.87 1.46 | 0.00 -0.07 -0.01 | 0.05 0.00 | 2.73 2.69", "Si2 | 1.62 -0.94 1.46 | -0.06 0.04 -0.01 | 0.05 0.00 | 2.73 2.69", "Si3 | -1.63 -0.94 1.46 | 0.07 0.04 -0.01 | 0.05 0.00 | 2.73 2.69", "C1 | -0.01 -2.00 -1.75 | 0.00 -0.04 -0.02 | 0.00 0.00 | -2.77 -2.79", "C2 | -1.74 0.99 -1.76 | -0.04 0.02 -0.02 | 0.00 0.00 | -2.77 -2.79", "C3 | 1.74 1.00 -1.76 | 0.04 0.02 -0.02 | 0.00 0.00 | -2.77 -2.79", "Si4 | 0.00 0.00 3.94 | 0.00 0.00 -0.03 | 0.02 0.00 | 2.84 2.83", "C4 | 0.00 0.00 -4.17 | 0.00 0.00 0.01 | 0.00 0.00 | -2.84 -2.84", "C5 | 0.00 0.00 5.85 | 0.00 0.00 -0.01 | 0.00 0.00 | -2.85 -2.85"]}, "curves_in_HSE06": {"columns": "x | Q in u½Å | the cell's energy in eV above its own minimum, of B_C–Sc_Si(-1) | of B_C–Sc_Si(-2). Brackets mark a point that the curve leaves out, as one charge's electrons are changing their state there or before it, and a dash one that wasn't obtained.", "points": ["-2.73 | -3.92 | 2.577 | (4.067)", "-1.98 | -2.85 | 1.390 | 2.766", "-1.29 | -1.86 | 0.600 | 1.726", "-0.63 | -0.91 | 0.143 | 0.905", "0.00 | 0.00 | 0.000 | 0.347", "0.25 | 0.36 | 0.022 | 0.196", "0.50 | 0.72 | 0.087 | 0.088", "0.75 | 1.08 | 0.195 | 0.022", "1.00 | 1.44 | 0.345 | 0.000", "1.63 | 2.35 | 0.899 | 0.141", "2.30 | 3.31 | 1.748 | 0.601", "2.98 | 4.29 | 2.874 | 1.401", "3.70 | 5.32 | (4.105) | 2.602"]}, "host_crystal": {"primitive_cell_Å": ["3.0779 0.0000 0.0000", "-1.5390 2.6655 0.0000", "0.0000 0.0000 10.0772"], "supercell_matrix": [[0, 4, 0], [2, -1, -1], [-5, -2, 0]], "nearest_image_Å": 12.3, "means_over_directions_in_r²SCAN": {"optical_permittivity": 6.64, "static_permittivity": 10.0, "mean_longitudinal_optical_phonon_meV": 121}, "masses_of_one_band_and_valley_in_HSE06": {"electron": {"density_of_states": 0.35, "harmonic_mean": 0.34}, "hole": {"density_of_states": 1.6, "harmonic_mean": 0.68}}}, "notes_on_the_results": {"notes_with_values_in_HSE06_unless_they_name_another_method": ["In the search for starts this pair at -2 lay above its separated parts at every Fermi level, so there it isn't bound, and would last only while they can't move.", "When the lowest B_C–Sc_Si(-1) was given an electron, it relaxed to a state 0.20 eV above the lowest B_C–Sc_Si(-2), which lies on the quasi-cubic site of C and the quasi-cubic site of Si."]}, "run_times": ["HSE06 relaxation and search for lower electronic states in our DFT code, 4 runs (160 atoms): 22 to 27 s each on one H100.", "HSE06 in our DFT code: both charges' relaxations, the points of both curves, and the searches for lower electronic states (160 atoms): 171 s on one H100.", "HSE06 relaxation of the perfect supercell, and band edges in the primitive cell, in our DFT code (160 atoms): 12 s on one H200.", "HSE06 electron–phonon couplings with the band edges in our DFT code (160 atoms): 95 s on one H100.", "DD-r²SCAN in our DFT code: both charges' relaxations, the points of both curves, and the searches for lower electronic states (160 atoms): 213 s on one H100.", "DD-r²SCAN relaxation of the perfect supercell, and band edges in the primitive cell, in our DFT code (160 atoms): 15 s on one H100.", "HISS in our DFT code: both charges' relaxations, the points of both curves, and the searches for lower electronic states (160 atoms): 237 s on one H100.", "HISS relaxation of the perfect supercell, and band edges in the primitive cell, in our DFT code (160 atoms): 33 s on one H200.", "r²SCAN in our DFT code: both charges' relaxations, the points of both curves, and the searches for lower electronic states (160 atoms): 872 s on 32 vCPUs (AMD EPYC 9755).", "r²SCAN relaxation of the perfect supercell, and band edges in the primitive cell, in our DFT code (160 atoms): 17 s on 32 vCPUs (AMD EPYC)."]}